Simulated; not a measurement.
{"formula": "InN", "space_group": "Fm-3m", "property": "relaxed structure and formation energy", "method": {"name": "r²SCAN", "program": "dft", "known_error": "On compounds other than oxides and halides in our tests, it missed measured formation enthalpies by 0.06 eV per atom and volumes by 1.6% on average. Its competing phases and elements may have used any of our builds. Put on one zero, their energies agreed within 0.13 meV per atom in nine of ten, but about one magnetic run in fifty ended in another state."}, "notes": ["A learned potential took the relaxation's first steps, and DFT finished it. No distortion of lower symmetry was looked for, except any that an order of spins or orbitals brings, so the crystal may be unstable against one.", "The hull is built from a list of measured and predicted phases of these elements, in the same method. Most of those were relaxed by a learned potential and then loosely by DFT, which in a few left the potential's cell as it was.", "The formation energy is relative to tetragonal In and N₂ molecules.", "A real form can lie above another if it is made at high pressure or temperature. DFT can also misrank two forms, as r²SCAN puts rutile above anatase, and hcp Co above bcc."], "caution": "Some of these results are doubtful; see the notes after them.", "values": {"formation_energy_eV_per_atom": 0.069, "energy_above_hull_meV_per_atom": 169, "cohesive_energy_eV_per_atom": 3.52, "band_gap_eV": 0.43, "gap_is_direct": false, "least_direct_gap_eV": 1.27, "density_g_per_cm3": 8.48, "volume_Å3_per_atom": 12.61, "magnetic_order": "none", "dimensions_of_bonding": 3, "is_polar": false, "nearest_neighbours_Å": {"In–N": 2.33}, "neighbours": {"In": "6 N at 2.33 Å [InN₆ octahedron]", "N": "6 In at 2.33 Å"}, "shortest_distances_of_other_pairs_Å": {"In–In": 3.29}, "lowest_mixture_of_other_formulas": [{"formula": "N2", "space_group": "Pa-3", "share_of_atoms": 0.5, "formation_energy_eV_per_atom": -0.016, "structure_is_from": "the Materials Project"}, {"formula": "In", "space_group": "Cmce", "share_of_atoms": 0.5, "formation_energy_eV_per_atom": -0.019, "lies_below_the_elements_reference": true, "structure_is_by_analogy": true}], "energy_above_that_mixture_meV_per_atom": 87}, "measured": ["The measured bulk modulus is 170 GPa (quoted by Ibáñez et al., Physical Review B, 2012).", "Measured on InN (P63mc): band gap 0.7 eV (photoluminescence).", "Measured on InN (P63mc): band gap 0.7 eV (300 K, direct).", "Measured on InN (P63mc): band gap 0.7 eV (approximate).", "Measured on InN (wurtzite, P63mc): band gap 0.7 eV (298 K, approximate).", "Measured on InN (P63mc): cohesive energy 3.799 eV per atom.", "Measured on InN (wurtzite, P63mc): cohesive energy 3.98 eV per atom.", "Measured on InN (P63mc): cohesive energy 175.2 kcal/mol.", "Measured on InN (wurtzite, P63mc): density 6810 kg/m³ (300 K).", "Measured on InN (P63mc): density 6.81 g/cm³ (298 K).", "Measured on InN (P63mc): formation enthalpy -0.09 eV/atom.", "Measured on InN (P63mc): formation enthalpy -4.2 kcal/mol (298 K).", "Measured on InN (P63mc): volume 15.39 Å³/atom (diffraction)."], "structure": {"cell": {"a": 4.655}, "sites": [["In", "4a", 0, 0, 0], ["N", "4b", 0.5, 0.5, 0.5]], "relaxed_in": "r²SCAN", "before_relaxation": {"source": "a calculated one from the Materials Project", "space_group": "Fm-3m", "cell": {"a": 4.709}, "sites": [["In", "4a", 0, 0, 0], ["N", "4b", 0.5, 0.5, 0.5]]}}, "notes_on_the_results": {"notes": ["With a gap as narrow as this crystal's, r²SCAN can put the wrong valley lowest, as it does in Ge.", "Through its 6 N, In shares edges with 12 In, and corners with 6 In (In–N–In 180°).", "The crystal lies 169 meV per atom above another structure of this formula, a measured one (COD 1010169) in space group P6_3mc. That structure has a formation energy of −0.100 eV per atom and 15.6 Å³ per atom, and is listed with 4 atoms in its primitive cell. On its own mesh of k-points, that structure's gap is 0.1 eV in r²SCAN (a full calculation, which looks between those k-points, may find it up to 1 eV narrower, or closed).", "The relaxed crystal is itself among the listed phases, one from the Materials Project, and the Materials Project or the COD lists a sample in its space group.", "No moments survive from a start with parallel spins.", "The band gap is indirect, from L to Γ. The least direct gap lies at Γ.", "In r²SCAN, a gap as narrow as this crystal's is often half the real one, or less."]}, "run_times": {"relaxation_and_ground_state": ["r²SCAN single point, 2 runs (2 atoms): 3 s (11×11×11 k-mesh) and 4 s (7×7×7 k-mesh, spin-polarised) on 4 vCPUs.", "r²SCAN relaxation (2 atoms, 9×9×9 k-mesh, 4 steps): 4 s on 4 vCPUs (Intel Xeon Platinum 8259CL).", "r²SCAN single point with band energies, 4 runs (2 atoms, 10×10×10 k-mesh): from 2 s (bands at 4 k-points) to 9 s (bands at 146 k-points) on 4 vCPUs, summing to 21 s.", "Together these used 2.1 vCPU-minutes."]}}